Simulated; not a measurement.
{"material": "amorphous Ti₃₅Si₃₃Nb₃₂ oxide", "nominal_atomic_percent": {"Nb": 10.13, "O": 68.35, "Si": 10.44, "Ti": 11.08}, "how_its_cells_were_made": "The learned potential PET-MAD-S 1.6 cooled 6 melts of about 99 atoms (starting temperature 3900 to 4300 K) at 86 to 94 K/ps, with its pressure corrected to DFT's, to 45% of their starting temperature, and then to 300 K in a few ps. VASP, in r²SCAN+rVV10 without spin, then relaxed each glass's atoms and volume at 0 K. Springs kept the hot anions from pairing. So fast a quench leaves more disorder than a real glass has, and the composition may really crystallise or unmix.", "cell": "Number 2 of 6. One cell's values scatter about the glass's.", "atoms_in_the_cell": {"Nb": 10, "O": 69, "Si": 11, "Ti": 11}, "structure": {"method": "A learned potential's quench, last relaxed in r²SCAN+rVV10 by our DFT code.", "cubic_cell_side_angstrom": 11.618, "positions_angstrom": {"Nb": [[5.64, 6.22, 4.35], [1.59, 9.57, 9.67], [5.28, 6.59, 1.33], [2.99, 8.23, 3.44], [1.04, 9.94, 0.9], [11.29, 6.71, 8.97], [1.34, 5.24, 3.38], [10.26, 11.39, 3.33], [3.19, 2.64, 6.48], [6.58, 6.4, 10.12]], "O": [[0.05, 8.15, 6.15], [4.3, 5.18, 0.47], [3.08, 2.47, 0.87], [7.42, 1.05, 0.5], [10.14, 4.89, 8.7], [7.18, 9.82, 7.98], [2.41, 9.14, 11.27], [8.88, 3.25, 0.84], [2.46, 8.63, 5.76], [1.7, 2.06, 5.4], [6.54, 0.71, 3.47], [1.54, 5.13, 5.31], [5.53, 7.53, 11.27], [9.32, 0.96, 2.19], [11.15, 10.68, 1.9], [9.99, 7.97, 8.83], [0.43, 10.17, 7.94], [1.18, 7.85, 8.99], [9.97, 1.27, 11.21], [5.13, 5.13, 2.79], [10.05, 6.09, 1.05], [6.66, 4.79, 5.11], [1.91, 9.48, 2.54], [2.52, 10.99, 5.88], [11.06, 2.93, 6.42], [11.51, 10.16, 4.63], [11.21, 4.55, 3.45], [9.23, 4.81, 5.49], [3.79, 6.63, 4.38], [11.44, 2.52, 9.24], [5.25, 5.71, 9.05], [0.4, 5.78, 7.47], [0.27, 10.36, 10.64], [9.13, 10.11, 4.07], [4.61, 2.01, 5.3], [10.04, 0.31, 8.82], [11.51, 0.38, 6.55], [7.49, 7.47, 9.01], [6.24, 7.36, 3.01], [6.44, 0.08, 6.32], [4.19, 4.25, 6.6], [3.6, 0.98, 10.46], [2.9, 6.63, 7.28], [8.64, 7.92, 6.16], [4.19, 9.53, 4.24], [9.7, 10.05, 6.96], [1.4, 7.17, 3.94], [11.06, 1.28, 4.21], [8.84, 2.62, 9.23], [7.74, 4.35, 7.57], [1.85, 3.49, 7.67], [0.05, 6.12, 10.71], [5.38, 11.5, 8.78], [2.69, 4.08, 2.98], [3.55, 1.44, 7.86], [4.56, 0.27, 1.18], [3.75, 7.63, 1.86], [5.55, 6.84, 6.23], [7.71, 2.52, 5.6], [2.91, 10.67, 8.84], [10.07, 7.31, 4.02], [1.97, 0.01, 0.75], [1.04, 5.9, 1.57], [8.33, 5.08, 2.85], [0.08, 8.22, 0.76], [4.77, 9.78, 6.86], [5.57, 2.79, 1.81], [7.04, 5.91, 0.58], [7.94, 4.93, 10.15]], "Si": [[10.72, 11.09, 7.66], [3.64, 9.82, 5.73], [0.13, 1.71, 5.6], [5.96, 10.71, 7.49], [3.27, 0.93, 0.43], [11.54, 6.62, 0.65], [8.66, 4.2, 8.9], [3.86, 0.35, 9.02], [8.9, 1.63, 0.76], [10.11, 1.7, 9.66], [7.84, 4.09, 5.96]], "Ti": [[9.72, 5.51, 3.92], [6.07, 1.09, 1.75], [10.02, 8.73, 5.13], [4.51, 5.88, 7.34], [8.58, 5.01, 1.07], [8.52, 8.64, 7.77], [1.51, 6.76, 6.09], [0.12, 3.77, 7.87], [6.32, 1.41, 5.12], [0.96, 9.92, 6.05], [4.05, 3.81, 1.67]]}}, "density": {"method": "The volume that VASP's r²SCAN+rVV10 gave after the learned potential's quench.", "known_error": "It was 4% from the measured density (root mean square) in 45 oxide glasses and dense films.", "g_per_cm3": 3.04}, "thermal_conductivity": {"method": "Calculated by the harmonic theory of Allen and Feldman, in r²SCAN+rVV10 without spin, by our plane-wave PAW DFT code. That relaxed the cell's atoms again at its volume, to 0.003 eV/Å, and found its force constants by perturbation theory, at 500 eV and Γ. They were interpolated to 4×4×4 wavevectors, with the long-ranged forces of the Born charges. A mode's diffusivity sums its couplings to the others by the heat flux, and we gave that sum's delta function a Gaussian's standard deviation of 1.2 meV, which is four spacings of the lower half of the modes. The modes have Bose–Einstein statistics, and the structure is frozen at every temperature. Anharmonicity, the long free paths of sound waves, any electrons' heat and a film's interfaces are left out.", "known_error": "It usually reads low, and it failed its check on films. For about 55 bulk oxide glasses at room temperature, it gave a median 0.8 of the measured value, and 0.65 to 1.1 for eight in ten. About a quarter of those were measured as diffusivities, which we multiplied by our own heat capacities. For 19 oxide and nitride films the median was 0.8 too, but that range was 0.5 to 1.6, and it predicted the changes between one laboratory's films no better than assuming none. In–Zn and In–Ga–Zn oxides read 0.45 to 0.75, and no oxide of Hf or Zr could be checked. Other temperatures are nearly unchecked, and the cold values can be much lower still, as Si₃N₄'s was at 100 K.", "at_300_k_w_per_m_k": 0.734, "along_x_y_and_z_at_300_k_w_per_m_k": [0.669, 0.733, 0.799], "by_temperature_w_per_m_k": {"100 K": 0.396, "150 K": 0.525, "200 K": 0.615, "250 K": 0.682, "300 K": 0.734, "400 K": 0.805, "500 K": 0.849, "600 K": 0.878}}, "dielectric_response": {"method": "Perturbation theory in r²SCAN+rVV10 by our DFT code, on a shifted 2×2×2 mesh, with the ions' part from the harmonic modes at Γ. One soft mode can dominate that part in a cell.", "known_error": "These weren't themselves checked against measurements. In 356 oxide cells both constants were a median 2% above those of a method in VASP, whose static constant erred by about 25% against measured oxides. That one was 1.6 to 1.8 times too high for five of nine films with much La or Zr, and only 0.4 to 0.6 of the four highest measured constants, those of Nb₂O₅, SrTa₂O₆, LaLuO₃ and a bismuth borate.", "electronic_dielectric_constant": 3.34, "static_dielectric_constant": 10.1, "mean_born_charges_e": {"Nb": 5.6, "O": -2.13, "Si": 3.89, "Ti": 4.37}}, "run_times": ["r²SCAN+rVV10 relaxation, perturbation theory with a field and Allen–Feldman sums in our DFT code (101 atoms): 616 s on 16 vCPUs (AMD EPYC)."]}